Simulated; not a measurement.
{"formula": "Zn3MoN4", "space_group": "Pmn2_1", "property": "shifts of the vibrations at Γ with pressure", "method": {"name": "harmonic modes at Γ, from force constants by perturbation theory in r²SCAN, in cells with 2% less and more volume, with the shape and atoms relaxed", "program": "The DFT code, with our own scripts for the modes and their slopes", "known_error": "In our tests on 14 insulators without moments, half of 62 measured slopes, all under 10 cm⁻¹ per GPa, were met within 0.4, and nine in ten within 1.1."}, "notes": ["A Grüneisen parameter is −d ln ν/d ln V, and a slope is that times the frequency over the bulk modulus, both at zero pressure and 0 K.", "In our tests, two codes' Grüneisen parameters differed by up to 0.15 for lines above 170 cm⁻¹, and mostly by up to 0.4 for those from 90 to 150, and none under 90 was compared. For a line near 90 cm⁻¹ that pressure softens fast, they were −5.9 and −4.4.", "Polar modes are taken at their transverse frequencies.", "The remaining notes are on the crystal's structure and ground state.", "The gap in r²SCAN is typically 20 to 30% too narrow, by our tests."], "structure": {"cell": {"a": 6.499, "b": 5.622, "c": 5.297}, "sites": [["Zn", "2a", 0, 0.1669, 0], ["Zn", "4b", 0.2486, 0.3323, 0.4989], ["Mo", "2a", 0, 0.8299, 0.5001], ["N", "2a", 0, 0.1429, 0.6163], ["N", "2a", 0, 0.8289, 0.1505], ["N", "4b", 0.2368, 0.6735, 0.6158]], "relaxed_in": "r²SCAN", "starting_structure": "a calculated one from the Materials Project"}, "values": {"highest_mode_slope_cm-1_per_GPa": 3.3, "highest_mode_gruneisen_parameter": 0.63, "least_gruneisen_parameter_of_modes_from_50_cm-1": -0.6, "modes": [{"frequency_cm-1": 108, "symmetry": "A2", "allowed_in": "Raman", "gruneisen_parameter": -0.4, "slope_cm-1_per_GPa": -0.3, "kinetic_energy_and_motion": "Zn 91%"}, {"frequency_cm-1": 114, "symmetry": "A1", "allowed_in": "Raman and infrared", "gruneisen_parameter": -0.2, "slope_cm-1_per_GPa": -0.1, "kinetic_energy_and_motion": "Zn 84%"}, {"frequency_cm-1": 114, "symmetry": "A2", "allowed_in": "Raman", "gruneisen_parameter": -0.6, "slope_cm-1_per_GPa": -0.4, "kinetic_energy_and_motion": "Zn 64%, Mo 24%"}, {"frequency_cm-1": 134, "symmetry": "A2", "allowed_in": "Raman", "gruneisen_parameter": 0.5, "slope_cm-1_per_GPa": 0.5, "kinetic_energy_and_motion": "Zn 92%"}, {"frequency_cm-1": 136, "symmetry": "B2", "allowed_in": "Raman and infrared", "gruneisen_parameter": 0.7, "slope_cm-1_per_GPa": 0.6, "kinetic_energy_and_motion": "Zn 94%"}, {"frequency_cm-1": 140, "symmetry": "B1", "allowed_in": "Raman and infrared", "gruneisen_parameter": 0.2, "slope_cm-1_per_GPa": 0.2, "kinetic_energy_and_motion": "Zn 93%"}, {"frequency_cm-1": 145, "symmetry": "A1", "allowed_in": "Raman and infrared", "gruneisen_parameter": 0.1, "slope_cm-1_per_GPa": 0.1, "kinetic_energy_and_motion": "Zn 64%, Mo 28%"}, {"frequency_cm-1": 151, "symmetry": "B2", "allowed_in": "Raman and infrared", "gruneisen_parameter": 0.0, "slope_cm-1_per_GPa": 0.0, "kinetic_energy_and_motion": "Zn 48%, Mo 42%"}, {"frequency_cm-1": 155, "symmetry": "B1", "allowed_in": "Raman and infrared", "gruneisen_parameter": 0.5, "slope_cm-1_per_GPa": 0.5, "kinetic_energy_and_motion": "Zn 87%"}, {"frequency_cm-1": 172, "symmetry": "A1", "allowed_in": "Raman and infrared", "gruneisen_parameter": 1.13, "slope_cm-1_per_GPa": 1.2, "kinetic_energy_and_motion": "Zn 91%"}, {"frequency_cm-1": 173, "symmetry": "A2", "allowed_in": "Raman", "gruneisen_parameter": 1.03, "slope_cm-1_per_GPa": 1.1, "kinetic_energy_and_motion": "Zn 96%"}, {"frequency_cm-1": 173, "symmetry": "B2", "allowed_in": "Raman and infrared", "gruneisen_parameter": 0.97, "slope_cm-1_per_GPa": 1.1, "kinetic_energy_and_motion": "Zn 88%"}, {"frequency_cm-1": 174, "symmetry": "B1", "allowed_in": "Raman and infrared", "gruneisen_parameter": 1.02, "slope_cm-1_per_GPa": 1.1, "kinetic_energy_and_motion": "Zn 89%"}, {"frequency_cm-1": 187, "symmetry": "A1", "allowed_in": "Raman and infrared", "gruneisen_parameter": 1.12, "slope_cm-1_per_GPa": 1.3, "kinetic_energy_and_motion": "Zn 87%"}, {"frequency_cm-1": 205, "symmetry": "B2", "allowed_in": "Raman and infrared", "gruneisen_parameter": 1.5, "slope_cm-1_per_GPa": 1.9, "kinetic_energy_and_motion": "Zn 88%"}, {"frequency_cm-1": 220, "symmetry": "A1", "allowed_in": "Raman and infrared", "gruneisen_parameter": 1.74, "slope_cm-1_per_GPa": 2.4, "kinetic_energy_and_motion": "Zn 51%, Mo 39%"}, {"frequency_cm-1": 234, "symmetry": "B2", "allowed_in": "Raman and infrared", "gruneisen_parameter": 1.29, "slope_cm-1_per_GPa": 1.9, "kinetic_energy_and_motion": "Zn 56%, Mo 36%"}, {"frequency_cm-1": 235, "symmetry": "A2", "allowed_in": "Raman", "gruneisen_parameter": 1.2, "slope_cm-1_per_GPa": 1.8, "kinetic_energy_and_motion": "Mo 55%, Zn 33%"}, {"frequency_cm-1": 238, "symmetry": "B1", "allowed_in": "Raman and infrared", "gruneisen_parameter": 1.73, "slope_cm-1_per_GPa": 2.6, "kinetic_energy_and_motion": "Zn 57%, Mo 34%"}, {"frequency_cm-1": 247, "symmetry": "A1", "allowed_in": "Raman and infrared", "gruneisen_parameter": 1.62, "slope_cm-1_per_GPa": 2.5, "kinetic_energy_and_motion": "Zn 50%, Mo 40%"}, {"frequency_cm-1": 249, "symmetry": "B2", "allowed_in": "Raman and infrared", "gruneisen_parameter": 1.57, "slope_cm-1_per_GPa": 2.4, "kinetic_energy_and_motion": "Zn 56%, Mo 36%"}, {"frequency_cm-1": 410, "symmetry": "A2", "allowed_in": "Raman", "gruneisen_parameter": 2.24, "slope_cm-1_per_GPa": 5.7, "kinetic_energy_and_motion": "N 91%"}, {"frequency_cm-1": 417, "symmetry": "A1", "allowed_in": "Raman and infrared", "gruneisen_parameter": 2.0, "slope_cm-1_per_GPa": 5.2, "kinetic_energy_and_motion": "N 93%"}, {"frequency_cm-1": 438, "symmetry": "A2", "allowed_in": "Raman", "gruneisen_parameter": 2.02, "slope_cm-1_per_GPa": 5.5, "kinetic_energy_and_motion": "N 93%"}, {"frequency_cm-1": 439, "symmetry": "B2", "allowed_in": "Raman and infrared", "gruneisen_parameter": 1.98, "slope_cm-1_per_GPa": 5.4, "kinetic_energy_and_motion": "N 95%"}, {"frequency_cm-1": 448, "symmetry": "B1", "allowed_in": "Raman and infrared", "gruneisen_parameter": 1.55, "slope_cm-1_per_GPa": 4.3, "kinetic_energy_and_motion": "N 89%"}, {"frequency_cm-1": 452, "symmetry": "A1", "allowed_in": "Raman and infrared", "gruneisen_parameter": 1.61, "slope_cm-1_per_GPa": 4.5, "kinetic_energy_and_motion": "N 87%"}, {"frequency_cm-1": 454, "symmetry": "B2", "allowed_in": "Raman and infrared", "gruneisen_parameter": 1.42, "slope_cm-1_per_GPa": 4.0, "kinetic_energy_and_motion": "N 90%"}, {"frequency_cm-1": 455, "symmetry": "B1", "allowed_in": "Raman and infrared", "gruneisen_parameter": 2.07, "slope_cm-1_per_GPa": 5.9, "kinetic_energy_and_motion": "N 93%"}, {"frequency_cm-1": 482, "symmetry": "A2", "allowed_in": "Raman", "gruneisen_parameter": 1.6, "slope_cm-1_per_GPa": 4.8, "kinetic_energy_and_motion": "N 95%"}, {"frequency_cm-1": 485, "symmetry": "B1", "allowed_in": "Raman and infrared", "gruneisen_parameter": 1.63, "slope_cm-1_per_GPa": 4.9, "kinetic_energy_and_motion": "N 100%"}, {"frequency_cm-1": 500, "symmetry": "A1", "allowed_in": "Raman and infrared", "gruneisen_parameter": 1.58, "slope_cm-1_per_GPa": 4.9, "kinetic_energy_and_motion": "N 97%"}, {"frequency_cm-1": 507, "symmetry": "B2", "allowed_in": "Raman and infrared", "gruneisen_parameter": 1.53, "slope_cm-1_per_GPa": 4.8, "kinetic_energy_and_motion": "N 95%"}, {"frequency_cm-1": 522, "symmetry": "A2", "allowed_in": "Raman", "gruneisen_parameter": 1.47, "slope_cm-1_per_GPa": 4.8, "kinetic_energy_and_motion": "N 96%"}, {"frequency_cm-1": 523, "symmetry": "A1", "allowed_in": "Raman and infrared", "gruneisen_parameter": 1.45, "slope_cm-1_per_GPa": 4.7, "kinetic_energy_and_motion": "N 98%"}, {"frequency_cm-1": 525, "symmetry": "B1", "allowed_in": "Raman and infrared", "gruneisen_parameter": 1.47, "slope_cm-1_per_GPa": 4.8, "kinetic_energy_and_motion": "N 96%"}, {"frequency_cm-1": 529, "symmetry": "B2", "allowed_in": "Raman and infrared", "gruneisen_parameter": 1.4, "slope_cm-1_per_GPa": 4.6, "kinetic_energy_and_motion": "N 96%"}, {"frequency_cm-1": 665, "symmetry": "B1", "allowed_in": "Raman and infrared", "gruneisen_parameter": 1.11, "slope_cm-1_per_GPa": 4.6, "kinetic_energy_and_motion": "N 82%, Mo 18%; stretches Mo–N"}, {"frequency_cm-1": 691, "symmetry": "A1", "allowed_in": "Raman and infrared", "gruneisen_parameter": 1.04, "slope_cm-1_per_GPa": 4.5, "kinetic_energy_and_motion": "N 83%, Mo 17%; stretches Mo–N"}, {"frequency_cm-1": 701, "symmetry": "A1", "allowed_in": "Raman and infrared", "gruneisen_parameter": 1.0, "slope_cm-1_per_GPa": 4.4, "kinetic_energy_and_motion": "N 85%; stretches Mo–N"}, {"frequency_cm-1": 724, "symmetry": "A2", "allowed_in": "Raman", "gruneisen_parameter": 0.94, "slope_cm-1_per_GPa": 4.2, "kinetic_energy_and_motion": "N 84%, Mo 16%; stretches Mo–N"}, {"frequency_cm-1": 735, "symmetry": "B2", "allowed_in": "Raman and infrared", "gruneisen_parameter": 0.92, "slope_cm-1_per_GPa": 4.2, "kinetic_energy_and_motion": "N 85%; stretches Mo–N"}, {"frequency_cm-1": 745, "symmetry": "B2", "allowed_in": "Raman and infrared", "gruneisen_parameter": 0.94, "slope_cm-1_per_GPa": 4.3, "kinetic_energy_and_motion": "N 86%; stretches Mo–N"}, {"frequency_cm-1": 845, "symmetry": "B2", "allowed_in": "Raman and infrared", "gruneisen_parameter": 0.63, "slope_cm-1_per_GPa": 3.3, "kinetic_energy_and_motion": "N 100%; stretches Mo–N"}, {"frequency_cm-1": 848, "symmetry": "A1", "allowed_in": "Raman and infrared", "gruneisen_parameter": 0.63, "slope_cm-1_per_GPa": 3.3, "kinetic_energy_and_motion": "N 100%; stretches Mo–N"}], "bulk_modulus_GPa": 161, "percent_change_of_axes_for_1_percent_of_volume": {"a": 0.34, "b": 0.34, "c": 0.32}}, "ground_state": {"method": "r²SCAN", "program": "dft", "energy_above_hull_meV_per_atom": 0, "magnetic_order": "none"}, "notes_on_the_results": {"notes": ["A separate calculation of its harmonic spectrum, by frozen waves, found no imaginary mode at its own wavevectors."]}, "run_times": {"this_property": ["r²SCAN relaxation in a fixed cell, 4 runs (16 atoms, 200 k-points): from 26 s (2 steps) to 2.2 min (4 steps) on 4 vCPUs, summing to 5.3 min.", "r²SCAN relaxation in a fixed cell, 2 runs (16 atoms, 200 k-points): 13 s (2 steps) and 26 s (3 steps) on 16 vCPUs (Intel Xeon).", "r²SCAN DFPT Γ-point phonons with their ground state, 3 runs (16 atoms, 96 k-points): 65 to 88 s each on 16 vCPUs (Intel Xeon), summing to 3.9 min.", "Together these used 94 vCPU-minutes."]}}